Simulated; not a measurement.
{"formula": "Ca3Al3SbSi2O14", "space_group": "P321", "property": "Raman spectrum", "method": {"name": "harmonic modes at Γ, from force constants, Born charges and Raman tensors by perturbation theory in r²SCAN, with Placzek's formula for a powder's areas at 532 nm and 300 K, off resonance", "program": "The DFT code, with our own scripts for the modes, their symmetries and their areas", "known_error": "In our tests on 40 insulators, half of 110 measured Raman lines were met within 1.4%, and nine in ten within 7%; the line of largest area was the one that is measured strongest in 8 of 10 crystals (whose spectra we took from memory), and no efficiency was set against a measured one."}, "notes": ["Strongest means of largest area. Widths aren't calculated, and a narrow line may stand taller.", "Only a few kinds of bond are examined in naming a mode's motion, so it may also stretch others.", "The values leave out spin–orbit coupling.", "The remaining notes are on the crystal's structure and ground state.", "The gap in r²SCAN is typically 20 to 30% too narrow, by our tests."], "values": {"lines_allowed_by_symmetry": 32, "strongest_line_cm-1": 579, "strongest_line_percent_of_area": 29, "strongest_line_efficiency_1e-9_per_cm_per_sr": 39, "total_efficiency_1e-9_per_cm_per_sr": 140, "lines": [{"frequency_cm-1": 106, "symmetry": "E", "area_percent_of_strongest": 3, "kinetic_energy_and_motion": "Ca 79%"}, {"frequency_cm-1": 147, "symmetry": "E", "area_percent_of_strongest": 10, "kinetic_energy_and_motion": "O 42%, Al 27%, Ca 17%"}, {"frequency_cm-1": 161, "symmetry": "E", "area_percent_of_strongest": 17, "kinetic_energy_and_motion": "O 45%, Ca 40%"}, {"frequency_cm-1": 176, "symmetry": "E", "area_percent_of_strongest": "<1", "kinetic_energy_and_motion": "O 58%, Si 19%, Ca 15%"}, {"frequency_cm-1": 184, "symmetry": "A1", "area_percent_of_strongest": 1, "kinetic_energy_and_motion": "Ca 63%, O 22%"}, {"frequency_cm-1": 186, "symmetry": "E", "area_percent_of_strongest": 8, "kinetic_energy_and_motion": "O 55%, Sb 22%"}, {"frequency_cm-1": 229, "symmetry": "E", "area_percent_of_strongest": 2, "kinetic_energy_and_motion": "O 53%, Ca 39%"}, {"frequency_cm-1": 230, "symmetry": "A1", "area_percent_of_strongest": 6, "kinetic_energy_and_motion": "O 74%, Si 16%"}, {"frequency_cm-1": 232, "symmetry": "E", "area_percent_of_strongest": 4, "kinetic_energy_and_motion": "Ca 54%, O 40%"}, {"frequency_cm-1": 252, "symmetry": "A1", "area_percent_of_strongest": 10, "kinetic_energy_and_motion": "O 51%, Ca 31%"}, {"frequency_cm-1": 282, "symmetry": "A1", "area_percent_of_strongest": 8, "kinetic_energy_and_motion": "O 89%"}, {"frequency_cm-1": 309, "symmetry": "E", "area_percent_of_strongest": 8, "kinetic_energy_and_motion": "O 73%, Al 16%"}, {"frequency_cm-1": 329, "symmetry": "E", "area_percent_of_strongest": "<1", "kinetic_energy_and_motion": "O 71%"}, {"frequency_cm-1": 341, "symmetry": "E", "area_percent_of_strongest": 1, "kinetic_energy_and_motion": "O 63%, Al 28%"}, {"frequency_cm-1": 367, "symmetry": "E", "area_percent_of_strongest": 9, "kinetic_energy_and_motion": "O 61%, Al 36%"}, {"frequency_cm-1": 389, "symmetry": "E", "area_percent_of_strongest": "<1", "kinetic_energy_and_motion": "O 70%, Al 22%"}, {"frequency_cm-1": 462, "symmetry": "E", "area_percent_of_strongest": 2, "kinetic_energy_and_motion": "O 90%"}, {"frequency_cm-1": 469, "symmetry": "A1", "area_percent_of_strongest": 36, "kinetic_energy_and_motion": "O 50%, Al 43%"}, {"frequency_cm-1": 472, "symmetry": "E", "area_percent_of_strongest": 4, "kinetic_energy_and_motion": "O 75%, Si 18%"}, {"frequency_cm-1": 515, "symmetry": "E", "area_percent_of_strongest": 3, "kinetic_energy_and_motion": "O 89%"}, {"frequency_cm-1": 579, "symmetry": "A1", "area_percent_of_strongest": 100, "kinetic_energy_and_motion": "O 99%"}, {"frequency_cm-1": 585, "symmetry": "E", "area_percent_of_strongest": 6, "kinetic_energy_and_motion": "O 78%"}, {"frequency_cm-1": 637, "symmetry": "E", "area_percent_of_strongest": 1, "kinetic_energy_and_motion": "O 54%, Al 26%, Si 18%"}, {"frequency_cm-1": 645, "symmetry": "A1", "area_percent_of_strongest": 32, "kinetic_energy_and_motion": "O 74%"}, {"frequency_cm-1": 684, "symmetry": "E", "area_percent_of_strongest": 5, "kinetic_energy_and_motion": "O 50%, Al 30%, Si 17%"}, {"frequency_cm-1": 722, "symmetry": "E", "area_percent_of_strongest": 2, "kinetic_energy_and_motion": "O 77%, Al 21%"}, {"frequency_cm-1": 797, "symmetry": "A1", "area_percent_of_strongest": 41, "kinetic_energy_and_motion": "O 91%"}, {"frequency_cm-1": 805, "symmetry": "E", "area_percent_of_strongest": 1, "kinetic_energy_and_motion": "O 71%, Al 29%"}, {"frequency_cm-1": 912, "symmetry": "E", "area_percent_of_strongest": "<1", "kinetic_energy_and_motion": "O 67%, Si 32%; stretches Si–O"}, {"frequency_cm-1": 924, "symmetry": "A1", "area_percent_of_strongest": 18, "kinetic_energy_and_motion": "O 87%; stretches Si–O"}, {"frequency_cm-1": 960, "symmetry": "E", "area_percent_of_strongest": 1, "kinetic_energy_and_motion": "O 67%, Si 32%; stretches Si–O"}, {"frequency_cm-1": 1001, "symmetry": "A1", "area_percent_of_strongest": 7, "kinetic_energy_and_motion": "O 62%, Si 37%; stretches Si–O"}], "optical_modes_by_where_symmetry_allows_them": {"Raman": "10A1", "infrared": "12A2", "Raman and infrared": "22E"}, "mean_electronic_permittivity": 2.96}, "structure": {"cell": {"a": 8.019, "c": 4.92}, "sites": [["Ca", "3e", 0.4254, 0, 0], ["Al", "3f", 0.7441, 0, 0.5], ["Sb", "1a", 0, 0, 0], ["Si", "2d", "1/3", "2/3", 0.4586], ["O", "2d", "1/3", "2/3", 0.7836], ["O", "6g", 0.0928, 0.227, 0.7608], ["O", "6g", 0.1562, 0.6849, 0.323]], "relaxed_in": "r²SCAN", "starting_structure": "a calculated one from the Materials Cloud three-dimensional crystals database, as copied in the data set Massive Atomic Diversity"}, "ground_state": {"method": "r²SCAN", "program": "dft", "energy_above_hull_meV_per_atom": 3, "magnetic_order": "none"}, "notes_on_the_results": {"notes": ["In the vibration at 579 cm⁻¹, with the largest move of an atom taken as 0.1 Å, the first-order changes of length include −0.01 to +0.05 Å for Al–O (1.76 to 1.77 Å long), +0.05 Å for Sb–O (1.97 Å long) and −0.10 to +0.01 Å for Ca–O (2.38 to 2.85 Å long, and changing most at 2.38).", "For the three strongest lines, the sites with at least 15% of the kinetic energy are: O2 (98%) in the A1 line at 579 cm⁻¹; O2 (88%) in the A1 line at 797 cm⁻¹; Al (43%), O2 (30%) and O3 (18%) in the A1 line at 469 cm⁻¹. An element's sites are numbered in the structure's order.", "Polar modes are given at their transverse frequencies, with only the Raman area that is scattered within about 15 cm⁻¹ of those. Their longitudinal and oblique waves scatter at other frequencies, up to 1053 cm⁻¹, and are left out of the lines, the total and the shares.", "A separate calculation of its harmonic spectrum, by frozen waves, found no imaginary mode at its own wavevectors."]}, "run_times": {"this_property": ["r²SCAN DFPT Γ-point phonons, permittivity and Born charges with their ground state (23 atoms, 36 k-points, further k-points of its own for the field's response): 50 s on 16 vCPUs (AMD EPYC).", "r²SCAN DFPT Raman tensors and χ⁽²⁾ with their ground state (23 atoms, 16 k-points, 36-point k-mesh for the density and further k-points of its own for the field's response): 69 s on 16 vCPUs (AMD EPYC).", "Together these used 32 vCPU-minutes."]}}